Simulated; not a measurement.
{"formula": "SbAsO3", "space_group": "P2_1/c", "property": "point defect", "of": {"defect": "F on O's site", "site": ["O", "4e", 0.0162, 0.5935, 0.6658]}, "method": {"name": "HSE06 supercell at one k-point, with the atoms held where r²SCAN+rVV10 left them after a search in PBEsol, and corrected for its size", "program": "VASP 6.6.1, with our DFT code for the band gap and the permittivities, and pydefect 0.10.1 for the correction", "known_error": "Twenty donors' levels were 0.13 eV from measured ones on average, but the eight deeper than 0.1 eV were 0.3 off and the worst 1.2."}, "notes": ["Charges from +1 to −1 were calculated, in a supercell of 80 atoms whose images lie 10.2 Å apart. There, at one mean-value k-point, away from Γ, VASP relaxed 14 defect structures with PBEsol, and then, with r²SCAN+rVV10, the best at each charge that the defect held. A relaxation stops, often at its first step in the second functional, once it is predicted to gain under 4 meV more in the first or 8 meV in the second, and that gain is counted. One that runs out of steps may have up to 50 meV left. The size correction (after Kumagai and Oba) uses a static permittivity of 7.3 to 11.3 by axis. Of three sites it is on the one that is lowest at a charge of +1, by 0.02 and 0.04 eV in PBEsol. Its other charges were started only there, and on another site its levels may differ.", "Only the nearest neighbours are listed, so longer bonds may be left out.", "The remaining notes are on the crystal's structure and ground state.", "The gap in r²SCAN+rVV10 is typically 20 to 30% too narrow, by our tests."], "caution": "Some of these results are doubtful; see the notes after them.", "values": {"host_band_gap_eV": 4.5, "stable_charges": [1, -1], "transition_levels": [{"charges": "+1/-1", "above_valence_band_eV": 2.89, "below_conduction_band_eV": 1.61}]}, "structure": {"cell": {"a": 4.553, "b": 13, "c": 6.735, "beta": 127.26}, "sites": [["Sb", "4e", 0.1846, 0.1444, 0.1772], ["As", "4e", 0.2801, 0.094, 0.7442], ["O", "4e", 0.0162, 0.5935, 0.6658], ["O", "4e", 0.1369, 0.2102, 0.5687], ["O", "4e", 0.3452, 0.6396, 0.4526]], "relaxed_in": "r²SCAN+rVV10", "starting_structure": "a measured one from the Crystallography Open Database"}, "ground_state": {"method": "r²SCAN+rVV10", "program": "our DFT code", "energy_above_hull_meV_per_atom": 0, "magnetic_order": "none"}, "notes_on_the_results": {"notes": ["VASP then ran HSE06 on three of the defect's structures and on the perfect cell, with the atoms held. Those are the states that were stable in r²SCAN or might become so, and the hybrid hasn't tested any other charge. The valence-band top is the perfect cell's highest level, moved by r²SCAN's step from its k-point to the true top, and the gap of 4.5 eV is HSE06's by our DFT code. These values leave out spin–orbit coupling, which narrows the ground state's gap by 0.03 eV.", "As the Fermi level rises through the gap, the defect's charge goes from +1 to −1. (+1/−1) lies 2.89 eV above the valence-band top and 1.61 eV below the conduction-band bottom. It takes more than one electron at once (negative U), and there the charge 0 lies 0.29 eV higher.", "Counting from the valence-band top, the study from r²SCAN+rVV10's energies, in the same gap, has (+1/−1) at 2.83 eV.", "At a charge of +1, it has 1 As at 1.88 Å and 1 Sb at 2.47 Å, where O had 1 As at 1.78 Å and 1 Sb at 2.01 Å. At a charge of −1, it has 1 Sb at 2.11 Å, where O had 1 As at 1.78 Å and 1 Sb at 2.01 Å (of which 1 Sb is now 2.67 Å away and 1 As is now 2.63 Å away), and lies 1.4 Å off the site.", "HSE06 often makes so wide a gap too narrow, by a few tenths of an eV or, in the widest, by over 2 eV, so levels may lie further from one edge or both than is given, and one just inside the true gap may be missed."]}, "run_times": {"this_property": ["Our DFT code, r²SCAN single point (20 atoms, 30 k-points): 13 s on 4 vCPUs (AMD EPYC).", "Our DFT code, r²SCAN single point (20 atoms, 112 k-points): 9 s on 16 vCPUs (AMD EPYC).", "Our DFT code, r²SCAN single point with band energies, 2 runs (20 atoms, 30 k-points): 9 s (bands at 48 k-points) and 10 s (bands at 83 k-points) on 16 vCPUs (AMD EPYC).", "Our DFT code, r²SCAN single point with band energies, 2 runs (20 atoms): 17 s (30 k-points, bands at 20 k-points) and 18 s (72 k-points, bands at 4 k-points) on 4 vCPUs (AMD EPYC).", "Our DFT code, HSE06 single point with band energies (20 atoms, 16 k-points, bands at 3 k-points): 73 s on 16 vCPUs (AMD EPYC).", "Our DFT code, r²SCAN DFPT Γ-point phonons, permittivity and Born charges with their ground state (20 atoms, 30 k-points, further k-points of its own for the field's response): 62 s on 16 vCPUs (AMD EPYC).", "pydefect, finite-size charge corrections, 15 runs: 2 to 3 s each on 4 vCPUs (AMD EPYC), summing to 31 s.", "Its runs, timed or not, include those on the perfect crystal, and the semilocal search for the defect's structures."]}}